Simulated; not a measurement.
{"fragment": "NiCl2", "formula": "NiCl2", "covered_by": "H*, 9 in the cell, or 7.8 a nm²", "face": "NiSi₂(111)", "about": "Part of a network of reactions for the thermal atomic layer deposition of NiSi2 on itself. The slab was cut from the crystal at rev-vdW-DF2's lattice (a = 5.437 Å), and is 10.9 Å thick, with its lowest 50% of atoms held and Si outermost. In rev-vdW-DF2 it had the lowest surface energy of 18 endings of 9 low-index faces that aren't polar, each in its smallest cell, at chemical potentials midway between those of the film's equilibria with its two neighbouring solids. In rev-vdW-DF2's tests of this slab with Cl, CO and an adatom, a finer k-mesh than the energies' moved an energy of adsorption by up to 0.02 eV (2.5%), a wider cell (where the site was the same) by 0.009 eV (1.1%), and more held layers by 0.01 eV (1.2%), where the percentages are of those energies' mean size.", "method": "Plane-wave PAW DFT in our DFT code. rev-vdW-DF2 made the structures and vibrations, from starts that learned potentials proposed, and r²SCAN+rVV10, optB88-vdW and RPBE are single points on those structures. optB88-vdW is close kin to rev-vdW-DF2, so their agreement shows little. RPBE has no dispersion, so it binds large fragments too weakly, to the slab and to each other. A star marks what is adsorbed. Energies are electronic, with no zero-point energy unless they say so. PET-MAD ran with D3 dispersion. The slab is Ni36Si72, with its lowest 54 atoms held, in a cell of 1.15 nm² by 27.5 Å, with a dipole correction. Its k-mesh is 2×2 shifted for structures and 3×3 shifted for energies, which are extrapolated from a Gaussian smearing of 0.2 eV. Each energy had a search for lower electronic states. rev-vdW-DF2's also tested for a magnet, and the other methods have spin only where it found one. In a bond or a structure the slab's atoms are marked (s) and the layer's (l), and z is from the slab's highest atom under the layer alone. Atoms count as bonded within 1.22 times the sum of their covalent radii plus 0.1 Å, and hollows of different stacking aren't told apart. Wavenumbers are with the slab held still, so by the reduced mass the stretch of a bond to one of its atoms is too low, by up to about half where that atom is much the lighter. The layer is held still too, so the stretch of a heavy atom's bond to one of its light atoms can be several times too low. The layer's copies are spectators, and whatever the equation names is added to them. Every structure has that same count, which stay whole on the slab but are arranged anew, and its energy is taken against the layer alone, as its own search arranged it, which needn't be the lowest way. What is added can squeeze the spectators into the rest of a small cell, which can cost more than on a wide face at this coverage. Only a metal atom that is added, bare or in a complex, may bond to spectators, and not if one of its ligands is their like. Any other bond to one counts as another species, and so as another step. Whether such a layer would form, or last at a process's temperature, isn't tested here.", "the_layer_alone_in_rev-vdW-DF2": {"copies_by_their_bonds": {"H to 1 Si": 9}}, "known_errors": ["Against 9 binding energies of H, O and small molecules on Ru, Rh and Ir, derived from measurements, the mean absolute error was 0.33 eV (29% of the mean size) in rev-vdW-DF2, 0.49 (43%) in r²SCAN+rVV10, 0.33 (29%) in optB88-vdW and 0.29 (25%) in RPBE. In rev-vdW-DF2, all of them were too strong. RPBE's error is mostly that of NH₃ and two alkanes, which it binds too weakly or not at all. In rev-vdW-DF2, 7 differences between them of over 0.2 eV (0.61 on average) were 25% off, and 100% had the right sign. So rev-vdW-DF2 missed our pass mark (0.2 eV and 25%, with differences under 50% off and 85% right in sign). Trends between faces are barely tested. No measured case had a halogen, a precursor or a large ligand, or was on Mo or a compound.", "In all 26 whole reactions that were checked against tabulated enthalpies (of metal halides, carbonyls and RuO₄), all four methods put the way from the gaseous precursor to the film too far uphill, by a mean 1.6 to 1.9 eV a molecule (47% to 57% of the mean size). Their spread doesn't show this error, and how it's shared among the steps is unknown.", "That check is of clean faces. Among spectators only two values were checked, water's binding among O on Ru and CO's barrier to burning among O on Rh (with 0.44 of a layer, against the measured 0.5), and the mean absolute error was 0.18 eV (20% of the mean size) in rev-vdW-DF2, 0.33 (37%) in r²SCAN+rVV10, 0.18 (21%) in optB88-vdW and 0.27 (30%) in RPBE. These are too few for a pass.", "A lower arrangement may exist. A fragment that is no step's reactant has seldom had such a start.", "Of 161 random states and tops on covered faces, a search twice as long from another seed found one lower by over 0.1 eV for 29 (18%), by 1.12 eV at most, and only a higher one for 25. It found one for 1 of the 2 that had none.", "In 14 random cases with no spin in the narrower cells, VASP's r²SCAN+rVV10 gave the saddles' heights over their two ends within 0.008 eV of this program's on average (1.0% of their mean size), and 0.04 eV at worst."], "search": "The learned potential PET-MAD relaxed 56 starts, and then 48 changes to the lowest. The starts brought the free molecule down onto the layer or into a hole in it, or took its poses from the clean face, so a lower form may lie behind a barrier. Some were set aside, as it broke up (7 starts). Another learned potential relaxed the lowest again. DFT relaxed 5 of the proposed structures.", "reaction": "NiCl2(g) → NiCl2*", "its_energy_eV": {"covered": {"rev-vdW-DF2": -2.49, "r²SCAN+rVV10": -1.86, "optB88-vdW": -2.44, "RPBE": -1.42, "range": "1.07 eV, 52% of their mean size (0.63 eV without RPBE)", "signs": "agree"}, "clean": {"rev-vdW-DF2": -3.18, "r²SCAN+rVV10": -2.77, "optB88-vdW": -3.18, "RPBE": -2.14}}, "rise_from_the_clean_face_eV": {"rev-vdW-DF2": 0.69, "r²SCAN+rVV10": 0.91, "optB88-vdW": 0.74, "RPBE": 0.72, "range": "0.22 eV, 29% of their mean size (0.22 eV without RPBE)", "signs": "agree"}, "entrance": "PET-MAD pressed the molecule through the layer onto the slab and lifted it off in several ways, and DFT relaxed only the highest point of the lowest one or two, with the height of its centre held and springs that keep its bonds from stretching far, which can raise it. A point whose layer then moved by over 0.8 Å is passed over, so the easiest way in may be lower. It lay 4.2 Å from the slab, and at -0.50 eV against the free molecule in rev-vdW-DF2. So no clear barrier over the gas was seen, but the potential may hide one further in.", "in_rev-vdW-DF2": {"bonded": "Ni to 1 Ni and 3 Si; Cl to 1 Si (×2); Ni to a spectator's H", "bonded_on_the_clean_face": "Ni to 1 Ni and 2 Si; Cl to 1 Si (×2)", "bonds_to_the_slab_Å": {"Ni1–Si(s)": [2.36, 2.37, 2.37], "Ni1–Ni(s)": [2.37], "Cl2–Si(s)": [2.26], "Cl3–Si(s)": [2.26]}, "own_bonds_Å": {"Ni1–Cl2": 2.34, "Ni1–Cl3": 2.35}, "bader_charge_e": -1.14, "bader_charges_e": {"Ni1": 0.1, "Cl2": -0.62, "Cl3": -0.62}, "work_function_eV": {"the_layer_alone": 4.84, "with_it": 5.16}, "to_the_nearest_spectators_Å": ["Ni1–H(l) 1.71", "Cl3–H(l) 2.79", "Cl2–H(l) 2.79"], "structure_Å": "Ni1 0.00 0.00 1.42; Cl2 0.43 1.97 2.61; Cl3 -1.49 -1.36 2.61; Ni(s) -0.22 0.12 -0.94; Si(s) -1.82 -1.12 0.39; Si(s) 0.06 2.13 0.39; Si(s) 1.67 -0.97 0.07; H(l) 1.46 -0.85 1.66; H(l) -3.20 -0.26 0.70; H(l) -1.38 2.90 0.70"}, "doubts": ["Some of these results are doubtful; see the notes after them."], "notes_on_the_results": {"doubts": ["On PET-MAD 7 of 56 starts of NiCl2* broke up, so it may split where it reaches the slab, as most of those starts put it in a ready hole in the layer. Its state is only the lowest that stayed whole.", "On PET-MAD 18 of 48 starts of NiCl2* on the clean face broke up, so it may split as it lands. Its state is only the lowest that stayed whole."]}, "run_times": ["a search for a fragment's layers with the learned potential PET-MAD (135 atoms): 2,853 s on 16 vCPUs (AMD EPYC).", "anneals by molecular dynamics, and relaxations with a learned potential, and not DFT (117 atoms): 87 s on one shared H100.", "relaxations with a learned potential, and not DFT, 2 runs (117 to 120 atoms): 1 s each on one shared H100.", "rev-vdW-DF2 relaxation of a slab in our DFT code, 10 runs (117 to 120 atoms): 74 to 333 s each on 16 vCPUs (AMD EPYC, Intel Xeon).", "rev-vdW-DF2 single point on a slab in our DFT code, with a search for lower electronic states, 5 runs (117 to 120 atoms): 33 to 423 s each on 16 vCPUs (AMD EPYC, Intel Xeon).", "a search for a fragment's poses with the learned potential PET-MAD (111 atoms): 668 s on 16 vCPUs (AMD EPYC).", "a search for a fragment's poses among spectators with the learned potential PET-MAD (120 atoms): 1,266 s on 16 vCPUs (Intel Xeon).", "r²SCAN+rVV10 single point on a slab in our DFT code, with a search for lower electronic states, 2 runs (117 to 120 atoms): 262 to 357 s each on 16 vCPUs (Intel Xeon).", "optB88-vdW single point on a slab in our DFT code, with a search for lower electronic states, 2 runs (117 to 120 atoms): 82 to 199 s each on 16 vCPUs (Intel Xeon).", "RPBE single point on a slab in our DFT code, with a search for lower electronic states, 2 runs (117 to 120 atoms): 34 to 50 s each on 16 vCPUs (AMD EPYC, Intel Xeon).", "rev-vdW-DF2 force constants of an adsorbate by finite differences in our DFT code (120 atoms): 345 s on 16 vCPUs (Intel Xeon).", "rev-vdW-DF2 relaxation with a molecule's height held in our DFT code, with the learned potential PET-MAD choosing the steps, 2 runs (120 atoms): 476 to 564 s each on 16 vCPUs (Intel Xeon).", "rev-vdW-DF2 single point on a slab in our DFT code, with a search for lower electronic states (120 atoms): 332 s on 32 vCPUs (AMD EPYC).", "r²SCAN+rVV10 single point on a slab in our DFT code, with a search for lower electronic states (120 atoms): 1,395 s on 32 vCPUs (Intel Xeon).", "optB88-vdW single point on a slab in our DFT code, with a search for lower electronic states (120 atoms): 451 s on 32 vCPUs (Intel Xeon).", "RPBE single point on a slab in our DFT code, with a search for lower electronic states (120 atoms): 300 s on 32 vCPUs (AMD EPYC)."]}